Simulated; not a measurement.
{"title": "SiF₂ leaving (*Si)₂(*SiF)SiF, with its neighbour's F, on Si(100)-(2×1), with one F on each dimer atom (strained by -2%)", "sort": "elimination of a divalent product", "process": "chemical etching, by neutral molecules or atoms in a vacuum, with no ions, light or solvent", "equation": "(*Si)₂(*SiF)SiF → the surface without it + SiF₂(g)", "notation": "A star marks an atom that is bound to the rest of the solid, a dot a dangling bond, and (g) one molecule or atom in the gas.", "surface": "Si(100)-(2×1), with one F on each dimer atom. The slab was compressed by 2% along both directions of its plane, and its held atoms kept their heights.", "series": [{"series": "A surface atom takes its neighbour's end group and leaves with two (the surface: Si(100)-(2×1), with one F on each dimer atom; the site: 1; the atom's end groups: F; the atom's bonds to the solid: 3; the group that moves: F)", "what_changes": "the strain, in %", "here": "-2"}, {"series": "A surface atom takes its neighbour's end group and leaves with two (the surface: Si(100)-(2×1), with one X on each dimer atom; the site: 1; the atom's end groups: X; the atom's bonds to the solid: 3; the strain, in %: -2; the group that moves: X)", "what_changes": "the halogen X", "here": "F"}], "method": {"slab": "The slab was cut from the bulk crystal, with 7 atomic layers and an H-capped back. The lowest 2 layers and their H are held. For this record DFT relaxed all but the 32 held atoms of the slab's 80 (Si₅₆H₁₆F₈), in a periodic cell of 10.65 by 10.65 Å at 90° (1.14 nm²) that is 25 Å high. The cell's sides and the held atoms' places were set beforehand, with our DFT code, another plane-wave PAW code.", "dft": "Plane-wave PAW DFT in VASP 6.6.1, with a cutoff of 500 eV, a 2×2 mesh of k-points shifted from Γ by 0.5 and 0.5 of a step, Gaussian smearing of 0.01 eV and a dipole correction. Each gas is one molecule in a box, at the same cutoff. The PAW datasets are VASP's F_GW_new, H_GW and Si, whose projectors are applied in real space on slabs. Structures were converged on r²SCAN+rVV10's own forces, to 0.03 eV/Å unless a doubt says otherwise, by our optimiser, in which a learned potential only chooses the next point. Each energy is then a single point from a fresh start, with its total moment held at a whole number. Where a closed shell on a slab had orbitals that polarise easily, or a narrow gap, a start with opposed moments was tried too, and a triplet if that won, if the gap was narrow or, in r²SCAN+rVV10, if one atom had filled and empty levels close together. A molecule with a small gap was tried at other total moments. Other methods began from r²SCAN+rVV10's moments, and on a slab kept an open shell's total. The lowest state is given, and that search can miss a lower one. The values in HSE06-D3(BJ), rev-vdW-DF2 and RPBE are such single points on r²SCAN+rVV10's structures, and not those methods' own minima or saddles. RPBE has no dispersion term, so can put a state that dispersion binds, as it does a large adsorbed molecule, far too high. The values on a finer k-mesh are single points on the same structures. Short launches in RPBE start each run, seed its spins, and print the charges of r²SCAN+rVV10's orbitals, which they then hold still. Their energies and forces, of which VASP can warn, aren't used. HSE06's exact exchange is on VASP's coarser grid (PRECFOCK = Fast), which by an estimate puts about 1% of such cases off by 0.02 to 0.05 eV, or over 10% of a small value.", "search": "Paths were searched with the potential PET-MAD (PET-MAD-S 1.6, learned from r²SCAN without spin), with D3(BJ) added. From 3 choices of reacting atoms it relaxed 101 poses with the bonds half made, tried to climb from 15 of them to saddles, and drove the bonds from 10 other starts, and found 12 paths, repeats included. The choices were of these sorts: directly; with the two other neighbours drawn together; with the giver drawn towards the vacancy. 3 of the lowest paths were then tried in DFT. The record gives the lowest, preferring those without side reactions. Each saddle has a negative curvature in DFT, and was followed down on both sides. A lower path, or another reaction altogether, may exist. Beside those counts, a second search from 28 new starts, with another learned potential, offered DFT no further path. The lowest product was also sought by a second search, from new starts.", "zero_point_terms": "They are harmonic, from the vibrations of 14 atoms at and around the reacting bonds, with all the others held. DFT's are from central differences of 0.03 Å, which soften the turning of an X–H, so that a free H₂'s or HF's reads up to about 200i cm⁻¹. "}, "known_errors": ["Against seven measured activation energies of eliminations from silanes, halodisilanes and germanes in the gas, r²SCAN+rVV10 with zero-point terms was off by 0.18 eV on average (8%), and missed our mark on the changes between like reactions (0.28 eV off, or about 100% of their mean size). On those molecules ωB97M-V (7%) and CCSD(T) (5%) met our marks. Taking SiF₂, SiCl₂, GeCl₂ or GeBr₂ out of a whole dimer on a perfect (100) terrace needed about twice the energy that their measured desorption temperatures imply (2.1 eV or 93% more, for an assumed prefactor of 10¹⁴ per second), which missed our mark, so a real face probably loses them by another route. These checks, and any counts of repeated searches, are from calculations in our DFT code, another code. The quickest 26 of 28 steps that were searched afresh in both codes had the same sort of outcome, though in one a search found only a part of the path. Their r²SCAN+rVV10 barriers and other energies differed by a mean 0.018 eV (under 2%), and by at most 0.05 eV but for two reaction energies (0.13 and 0.28 eV), whose searches probably found different products. The other 2 weren't compared.", "In a random 44 steps with a whole barrier, a harder search from another seed moved that by a mean 0.04 eV (3%), and lowered no highest saddle by over 0.05 eV, but in two it found only a barrier 0.3 or 0.5 eV (5 or 48%) higher. Of eight with a partial or stray path, it lowered one by 1.05 eV (75% of those barriers' mean). Of 11 with no barrier, it gave a saddle in one. ", "Energies are electronic ones, extrapolated to no smearing, with no zero-point, thermal or entropy terms and no spin–orbit coupling. They hold for this slab and coverage, and the slab's size wasn't varied for this case."], "doubts": ["This takes an atom from a perfect terrace, and leaves its neighbour stranded beside the vacancy. On a real face that neighbour can move away, and atoms at steps and defects can leave first, which weren't calculated."], "reacting_bonds": {"mechanism_searched": "The reacting Si atom takes F from a neighbour to which it's bonded, and parts from all three of its neighbours.", "site_and_mechanism": "directly", "bonds_to_form": ["Si49–F76"], "bonds_to_break": ["Si52–F76", "Si49–Si41", "Si49–Si48", "Si49–Si52"]}, "outcome": "One saddle was found on the path. After that the new bonds are made, but what leaves had to be dragged off, and fell back when it was let go, so the path's end is no minimum. The path's end lies 2.27 eV above the saddle, so the whole step needs more than its barrier. The step's largest rise is from the surface before the step to the products apart.", "values": [{"quantity": "barrier, for a part of the step", "definition": "The energy of the saddle less that of the surface before the step.", "eV": {"r²SCAN+rVV10": 2.07, "HSE06-D3(BJ)": 2.12, "rev-vdW-DF2": 1.88, "RPBE": 1.98, "r²SCAN+rVV10 on a finer k-mesh": 2.07}, "agreement": "The slab's 3 methods with dispersion span 0.24 eV, or 12% of r²SCAN+rVV10's value.", "zero_point_term_to_add_eV": {"r²SCAN+rVV10": -0.04}}, {"quantity": "largest rise", "definition": "Each method's own largest rise from one state to a later one, between the reactants and the products, among the states that it calculated. In r²SCAN+rVV10 it's from the surface before the step to the products apart.", "eV": {"r²SCAN+rVV10": 4.51, "HSE06-D3(BJ)": 4.58, "rev-vdW-DF2": 3.74, "RPBE": 3.27, "r²SCAN+rVV10 on a finer k-mesh": 4.5}, "agreement": "The slab's 3 methods with dispersion span 0.84 eV, or 19% of r²SCAN+rVV10's value.", "zero_point_term_to_add_eV": {"r²SCAN+rVV10": -0.13}}, {"quantity": "reaction energy", "definition": "The energy of the products apart less that of the surface before the step. It's negative where the step releases energy. The surface after is the lowest of 3 relaxed forms.", "eV": {"r²SCAN+rVV10": 4.51, "HSE06-D3(BJ)": 4.58, "rev-vdW-DF2": 3.74, "RPBE": 3.27, "r²SCAN+rVV10 on a finer k-mesh": 4.5}, "agreement": "The slab's 3 methods with dispersion agree on the sign, and span 0.84 eV, or 19% of r²SCAN+rVV10's value. RPBE, without dispersion, has the same sign as r²SCAN+rVV10.", "zero_point_term_to_add_eV": {"r²SCAN+rVV10": -0.13}}], "notes": ["Where two minima follow each other on the path, the saddle between them wasn't located. They can differ in conformation or in bonding.", "A separate search over sites and conformers found no product of this equation alone that lies more than 0.05 eV below this path's.", "DFT's first search ran out of steps or time with its best path's top at +4.34 eV from the surface before the step in r²SCAN+rVV10. It then tried the proposed paths whose lower saddles it had converged but not followed. That gave a path whose saddles and end reach +4.43 eV, and whose reaction energy, with any further reactions, is +4.50 eV. It was less sound or not clearly better, so this record gives the first. The first's reaction energy is +4.50 eV.", "No rate is given, since the barrier or the vibrations that were calculated don't support one."], "states": {"about": "All of these are r²SCAN+rVV10's, unless a key names another method. An atom's number is its place in the cell, and a bonded neighbour is any atom within about 1.3 times the sum of the covalent radii, which at a saddle can be a mere contact. Energies count from the surface before the step, with any arriving gas far away. An imaginary wavenumber is from DFT's curvature along a direction that the optimiser's model gave, so its size is roughly a lower limit. A slab's gap and edges are those of the whole thin slab at its k-points, surface states and underside included, so they aren't the material's own. Those points omit Γ, so they can overstate even the slab's gap, and serve only to compare states. Where a molecule has no bound empty level, its LUMO is a state of its box. The dipole is the whole cell's, and is positive where its positive end is on top. Bader's charges are left out where their basins were doubtful, and on a slab with covalent bonds between like atoms, where their signs can mislead. Hirshfeld's are on another scale, and are usually several times smaller. ", "in_order": [{"state": "the surface before the step", "is": "a minimum", "energy_eV": 0.0, "lengths_Å": {"Si49–F76": 3.35, "Si52–F76": 1.6, "Si49–Si41": 2.33, "Si49–Si48": 2.33, "Si49–Si52": 2.41}, "bonded_neighbours_Å": {"Si41": "Si49 2.33, Si50 2.33, Si37 2.34, Si34 2.34", "Si48": "Si49 2.33, Si56 2.33, Si36 2.34, Si33 2.34", "Si49": "F73 1.60, Si41 2.33, Si48 2.33, Si52 2.41", "Si52": "F76 1.60, Si44 2.33, Si43 2.33, Si49 2.41", "F76": "Si52 1.60"}, "hirshfeld_charges_e": {"Si41": -0.01, "Si48": -0.01, "Si49": 0.19, "Si52": 0.19, "F76": -0.18}, "gap_eV": {"r²SCAN+rVV10": 1.41, "HSE06-D3(BJ)": 1.87}, "band_edges_from_the_vacuum_eV": {"r²SCAN+rVV10": {"highest_filled": -6.6, "lowest_empty": -5.2}, "HSE06-D3(BJ)": {"highest_filled": -6.96, "lowest_empty": -5.09}}, "dipole_e_Å": -1.0}, {"state": "the path's start", "is": "a minimum", "energy_eV": 0.0, "lengths_Å": {"Si49–F76": 3.34, "Si52–F76": 1.6, "Si49–Si41": 2.33, "Si49–Si48": 2.33, "Si49–Si52": 2.41}}, {"state": "the saddle", "is": "a saddle", "energy_eV": 2.07, "lengths_Å": {"Si49–F76": 1.77, "Si52–F76": 2.12, "Si49–Si41": 2.33, "Si49–Si48": 2.33, "Si49–Si52": 2.4}, "angles_deg": {"Si52–F76–Si49": 76, "Si41–Si49–F76": 121, "Si48–Si49–F76": 121, "Si52–Si49–F76": 59}, "bonded_neighbours_Å": {"Si41": "Si50 2.33, Si49 2.33, Si34 2.34, Si37 2.34", "Si48": "Si56 2.33, Si49 2.33, Si33 2.34, Si36 2.34", "Si49": "F73 1.61, F76 1.77, Si48 2.33, Si41 2.33, Si52 2.40", "Si52": "F76 2.12, Si43 2.29, Si44 2.29, Si49 2.40", "F76": "Si49 1.77, Si52 2.12"}, "hirshfeld_charges_e": {"Si41": -0.01, "Si48": -0.01, "Si49": 0.23, "Si52": 0.14, "F76": -0.14}, "gap_eV": {"r²SCAN+rVV10": 1.27, "HSE06-D3(BJ)": 1.73}, "dipole_e_Å": -0.94}, {"state": "intermediate 1", "is": "a minimum", "energy_eV": 1.53, "lengths_Å": {"Si49–F76": 1.59, "Si52–F76": 3.06, "Si49–Si41": 2.33, "Si49–Si48": 2.33, "Si49–Si52": 2.93}}, {"state": "the path's end", "is": "no minimum, but the point to which the atoms were dragged", "energy_eV": 4.34, "lengths_Å": {"Si49–F76": 1.6, "Si52–F76": 5.79, "Si49–Si41": 4.74, "Si49–Si48": 5.1, "Si49–Si52": 5.15}, "other_bonds_since_the_reactants": "Si41–Si48 formed"}, {"state": "the surface after the step", "is": "a minimum", "bonded_neighbours_Å": {"Si41": "Si37 2.35, Si34 2.37, Si50 2.45, Si48 2.79", "Si48": "Si36 2.35, Si33 2.37, Si56 2.45, Si41 2.79", "Si52": "Si44 2.34, Si43 2.34"}, "hirshfeld_charges_e": {"Si41": 0.02, "Si48": 0.02, "Si52": 0.09}, "gap_eV": {"r²SCAN+rVV10": 0.88, "HSE06-D3(BJ)": 1.3}, "band_edges_from_the_vacuum_eV": {"r²SCAN+rVV10": {"highest_filled": -6.33, "lowest_empty": -5.44}, "HSE06-D3(BJ)": {"highest_filled": -6.63, "lowest_empty": -5.33}}, "dipole_e_Å": -0.79, "other_bonds_since_the_reactants": "Si41–Si48 formed"}, {"state": "the leaving gas", "is": "a molecule of SiF₂", "lengths_Å": {"Si49–F76": 1.6}, "bonded_neighbours_Å": {"Si49": "F76 1.60, F73 1.60", "F76": "Si49 1.60"}, "hirshfeld_charges_e": {"Si49": 0.41, "F76": -0.21}, "homo_lumo_gap_eV": {"r²SCAN+rVV10": 4.47, "HSE06-D3(BJ)": 5.39}}]}, "structures": {"about": "Positions in Å of the reacting groups and the atoms that hold them, with the vacuum along +z. The minima and saddles are r²SCAN+rVV10's. The slab is periodic in its plane, so two bonded atoms may be printed a cell apart.", "the path's start": "Si33 0.00 5.33 12.51; Si34 2.66 7.99 12.51; Si36 2.66 2.66 12.33; Si37 5.33 5.33 12.33; Si41 4.04 6.61 13.80; Si43 3.95 1.38 13.80; Si44 6.61 4.05 13.80; Si48 1.38 3.95 13.80; Si49 3.15 4.84 15.03; Si50 5.81 7.51 15.03; Si52 4.85 3.14 15.03; Si56 0.48 2.19 15.03; F73 2.74 5.25 16.53; F76 5.26 2.73 16.52", "the saddle": "Si33 -0.01 5.32 12.51; Si34 2.67 8.00 12.51; Si36 2.64 2.65 12.35; Si37 5.34 5.35 12.35; Si41 4.03 6.62 13.82; Si43 3.93 1.30 13.81; Si44 6.69 4.06 13.81; Si48 1.37 3.96 13.82; Si49 2.98 5.01 15.13; Si50 5.79 7.53 15.04; Si52 4.62 3.37 14.49; Si56 0.46 2.20 15.04; F73 2.18 5.81 16.27; F76 3.90 4.09 16.34", "the surface after the step": "Si33 0.03 5.37 12.52; Si34 2.62 7.96 12.52; Si36 2.71 2.73 12.33; Si37 5.26 5.28 12.34; Si41 3.69 6.27 13.78; Si43 4.06 1.42 13.78; Si44 6.57 3.93 13.78; Si48 1.72 4.30 13.78; Si50 5.57 7.30 15.00; Si52 4.66 3.34 14.99; Si56 0.69 2.43 15.00"}, "run_times": ["r²SCAN+rVV10 relaxation in VASP, with the learned potential PET-MAD choosing the steps (80 atoms): 854 s on 16 vCPUs (AMD EPYC).", "r²SCAN+rVV10 single point in VASP, after a rough start in RPBE, 31 runs (77 to 80 atoms): 223 to 6,255 s each on 32 vCPUs (AMD EPYC, Intel Xeon).", "search for the step's paths with the learned potential PET-MAD and D3(BJ) (80 atoms): 2,446 s on 16 vCPUs (AMD EPYC).", "starts for a second search with the learned potential PET-MAD and D3(BJ) (80 atoms): 295 s on 8 vCPUs (AMD EPYC).", "searches for saddles and their ends with a learned potential, and not DFT (80 atoms): 45 s on one shared H100.", "r²SCAN+rVV10 relaxation in VASP, with the learned potential PET-MAD choosing the steps, 7 runs (77 to 80 atoms): 108 to 858 s each on 32 vCPUs (AMD EPYC, Intel Xeon).", "r²SCAN+rVV10 search for saddles and their ends in VASP, with the learned potential PET-MAD choosing the steps, 3 runs (80 atoms): 15,220 to 86,950 s each on 32 vCPUs (AMD EPYC).", "search for the lowest product with the learned potential PET-MAD and D3(BJ) (80 atoms): 134 s on 16 vCPUs (AMD EPYC).", "first guesses at the step's saddles with the learned potential PET-MAD and D3(BJ) (80 atoms): 244 s on 16 vCPUs (Intel Xeon).", "relaxations with a learned potential, and not DFT (77 atoms): 8 s on one shared H100.", "checks of the proposed structures with the learned potential PET-MAD and D3(BJ) (80 atoms): 26 s on 8 vCPUs (Intel Xeon).", "r²SCAN+rVV10 relaxation of a molecule in VASP, with the learned potential PET-MAD choosing the steps, 2 runs (3 atoms): 83 to 99 s each on 8 vCPUs (Intel Xeon).", "r²SCAN+rVV10 single point of a molecule in VASP, after a rough start in RPBE, 4 runs (3 atoms): 33 to 112 s each on 8 vCPUs (AMD EPYC, Intel Xeon).", "rev-vdW-DF2 single point of a molecule in VASP, after a rough start in RPBE, 2 runs (3 atoms): 26 to 31 s each on 8 vCPUs (AMD EPYC, Intel Xeon).", "RPBE single point of a molecule in VASP, after a rough start in RPBE, 2 runs (3 atoms): 16 s each on 8 vCPUs (AMD EPYC, Intel Xeon).", "HSE06-D3(BJ) single point of a molecule in VASP, after a rough start in RPBE, 2 runs (3 atoms): 23 to 25 s each on 8 vCPUs (AMD EPYC, Intel Xeon).", "rev-vdW-DF2 single point in VASP, after a rough start in RPBE, 4 runs (77 to 80 atoms): 203 to 380 s each on 16 vCPUs (AMD EPYC, Intel Xeon).", "RPBE single point in VASP, after a rough start in RPBE, 4 runs (77 to 80 atoms): 127 to 226 s each on 16 vCPUs (AMD EPYC, Intel Xeon).", "HSE06-D3(BJ) single point in VASP, after a rough start in RPBE, 6 runs (77 to 80 atoms): 457 to 8,040 s each on 32 vCPUs (AMD EPYC).", "r²SCAN+rVV10 force constants by finite differences in VASP, 6 runs (77 to 80 atoms): 3,781 to 11,997 s each on 32 vCPUs (AMD EPYC, Intel Xeon).", "r²SCAN+rVV10 force constants by finite differences in VASP, 2 runs (3 atoms): 345 to 375 s each on 8 vCPUs (AMD EPYC, Intel Xeon).", "rev-vdW-DF2 single point in VASP, after a rough start in RPBE, 2 runs (80 atoms): 331 to 759 s each on 32 vCPUs (AMD EPYC, Intel Xeon).", "RPBE single point in VASP, after a rough start in RPBE, 2 runs (80 atoms): 163 to 246 s each on 32 vCPUs (AMD EPYC, Intel Xeon)."]}